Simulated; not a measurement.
{"formula": "Mg3NiPd2", "space_group": "P4/mmm", "property": "orbital make-up of the electronic states", "method": {"name": "r²SCAN, with Löwdin's projections of the states", "program": "our DFT code", "known_error": "In our tests on 61 crystals, our DFT code and VASP agreed within 0.05 eV on a centre and 1 point on a share nine times in ten, but another choice of orbitals often changes a share by 10 to 60% of itself, and typically moves a centre by 0.1 eV, or by 0.3 for an early metal's d and 0.7 for a metal's p."}, "notes": ["Our DFT code projects the states on free atoms' orbitals, made orthogonal by Löwdin's method, and our own script averages over energy, so counts and shares are approximate.", "A shell's centre is the mean energy of the middle 80% of its filled states, over all its element's atoms, and its marks are the means around their 10% and 90% points. Its count includes its share of the bonds, so a formally empty shell has one too.", "Energies are from the Fermi level, and states are counted down to −12 eV. A shell may have gaps between its marks, so its centre is a mean and needn't be a level. Weight in a distant band can pull a mark far out, and the centre too.", "Densities of states are of both spins, and are converged to about 5%, except beside narrow peaks and in dips. Those at the Fermi level are averaged over about 0.1 eV, so beside a steep edge they take in its tail."], "caution": "Some of these results are doubtful; see the notes after them.", "structure": {"cell": {"a": 3.067, "c": 9.599}, "sites": [["Mg", "1a", 0, 0, 0], ["Mg", "2g", 0, 0, 0.3432], ["Ni", "1d", 0.5, 0.5, 0.5], ["Pd", "2h", 0.5, 0.5, 0.1718]], "relaxed_in": "r²SCAN", "starting_structure": "a calculated one from the Alexandria database"}, "values": {"filled_shells": {"Ni 3d": {"electrons_per_atom": 9.1, "centre_eV": -1.68, "lower_mark_eV": -2.7, "upper_mark_eV": -1.0}, "Pd 4d": {"electrons_per_atom": 9.6, "centre_eV": -3.33, "lower_mark_eV": -4.5, "upper_mark_eV": -2.2}}, "states_at_the_fermi_level_per_eV_per_atom": 0.36, "mean_states_per_eV_per_atom_in_ranges_from_the_fermi_level": {"−1.5 to 0 eV": 0.65, "−0.3 to 0 eV": 0.32, "0 to 0.3 eV": 0.43, "0 to 1.5 eV": 0.34}, "shares_at_the_fermi_level_percent": {"Ni 3d": 19, "Pd 4d": 17, "the rest": 64}, "states_at_the_fermi_level_per_eV_per_atom_of_its_element": {"Ni 3d": 0.41, "Pd 4d": 0.18}}, "ground_state": {"method": "r²SCAN", "program": "our DFT code", "energy_above_hull_meV_per_atom": 31, "magnetic_order": "ferromagnetic", "kind_of_order_is_decided_in_this_method": false}, "notes_on_the_results": {"notes": ["Within 1.5 eV of the Fermi level the density of states, per eV and atom and averaged over about 0.1 eV, is highest (1.87) at −1.40 eV. It stays above half of that from −1.88 to −1.12 eV, which reaches beyond those 1.5 eV. Within 1.5 eV of the Fermi level it is lowest (0.26) at the upper end of that range.", "The rest of the states lies in shells that aren't named, such as most elements' outer s, or in no orbital, as between the atoms. At the Fermi level it is so large that the named shells are a poor description. Most metals' empty p shells aren't projected on, so their neighbours' counts and shares take in part of that weight.", "The remaining notes are on the crystal's structure and ground state.", "The magnetic order is undecided, since the lowest states are too close to rank with confidence. DFT often gives a metal weak moments that the real one lacks, so this one's may not be real."]}, "run_times": {"this_property": ["Our DFT code, r²SCAN single point with density of states (6 atoms, 576 k-points, 3,087-point k-mesh for the density of states, spin-polarised): 23 s on 16 vCPUs (AMD EPYC)."]}}